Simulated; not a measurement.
{"formula": "MgTi2O4", "space_group": "I4_1/a", "property": "pair of antisites", "of": {"defect": "Mg and Ti on each other's sites", "charge": 0}, "method": {"name": "r²SCAN+U (U = 1.4 eV on Ti) supercell, relaxed in a fixed cell", "program": "dft", "known_error": "It wasn't checked against measurement; in seven tests a larger cell changed it by up to 0.34 eV, and may change it by more where the two atoms aren't neighbours or leave their sites."}, "notes": ["Two nearby atoms of unlike elements, from among Mg and Ti, were exchanged in an antiferromagnetic supercell of 112 atoms that repeats every 12.1 Å, and all atoms were relaxed in the fixed cell.", "Only the neutral defect was calculated, though in a crystal with a gap a charged one may cost less.", "The remaining notes are on the crystal's structure and ground state.", "r²SCAN+U can choose the wrong magnetic order, or give one to a crystal that really has none.", "A U can give moments to a compound with one d electron that really has none, as it does the metal SrVO₃, and VO₂, whose ions really pair.", "With a U, an order of the d orbitals can distort a crystal far more than it really does."], "caution": "Some of these results are doubtful; see the notes after them.", "structure": {"origin_choice": 2, "cell": {"a": 6.039, "c": 8.625}, "sites": [["Mg", "4a", 0, 0.25, 0.125], ["Ti", "8d", 0, 0, 0.5], ["O", "16f", 0.0117, 0.0211, 0.7442]], "relaxed_in": "r²SCAN+U (U = 1.4 eV on Ti)", "starting_structure": "a calculated one from the Materials Project"}, "values": {"energy_to_exchange_two_nearby_atoms_eV": 0.72}, "ground_state": {"method": "r²SCAN+U", "program": "dft", "energy_above_hull_meV_per_atom": 0, "magnetic_order": "antiferromagnetic"}, "notes_on_the_results": {"notes": ["The cheapest pair is Mg–Ti (3.54 Å), whose exchange takes 0.72 eV.", "The mean distance to the atoms that were nearest to each site goes from 1.99 to 1.95 Å with Ti on Mg's site (4 O) and from 2.07 to 2.09 Å with Mg on Ti's site (6 O).", "The exchanged atoms' moments: Ti +0.7 μB, against +0.7 on its own site. Each is counted in a sphere whose size follows the atom's shortest bond, so part of a change can come from that. The crystal's gap in r²SCAN+U is 0.96 eV, and the swap leaves no level deep in it, and no free electrons or holes.", "With a U, electrons can settle in several states. Those beside the swap weren't fully searched, and no start moved an electron between atoms, so a lower state may have been missed.", "A learned potential (PET-OMat) finds the crystal itself ready to distort, which may be its own error, so DFT started from the undistorted crystal. Other minima weren't looked for, and one may be lower. Also relaxed: another Mg–Ti (3.54 Å), at the same energy; a third Mg–Ti (3.54 Å), at the same energy; a fourth Mg–Ti (3.54 Å), at the same energy; Mg–Ti (3.57 Å), 0.01 eV higher; another Mg–Ti (3.57 Å), 0.01 eV higher; a third Mg–Ti (3.57 Å), 0.01 eV higher; a fourth Mg–Ti (3.57 Å), 0.01 eV higher; a further Mg–Ti (3.57 Å), 0.01 eV higher; a further Mg–Ti (3.57 Å), 0.01 eV higher; a further Mg–Ti (3.57 Å), 0.02 eV higher; a further Mg–Ti (3.57 Å), 0.02 eV higher; a further Mg–Ti (3.54 Å), 0.02 eV higher; and 3 more.", "The remaining notes are on the crystal's structure and ground state.", "The crystal's relaxation began in space group Fd-3m with 14 atoms in the primitive cell, and didn't keep that symmetry."]}, "run_times": {"this_property": ["The learned potential PET-OMat, relaxations of a supercell with an antisite pair (112 atoms, 16 defect positions): 78 s on 16 vCPUs (Intel Xeon).", "r²SCAN+U relaxation in a fixed cell, 19 runs (112 atoms, 12 k-points, spin-polarised): from 4.1 min (5 steps) to 19 min (19 steps) on 16 vCPUs (AMD EPYC), summing to 3.4 h.", "r²SCAN+U single point, 50 runs (spin-polarised): from 16 s (28 atoms, 48 k-points) to 8.8 min (112 atoms, 12 k-points) on 16 vCPUs (AMD EPYC), summing to 4.1 h.", "Together these used 119 vCPU-hours.", "Its runs, timed or not, include those on the perfect crystal."]}}